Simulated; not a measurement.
{"formula": "Sc3Co2In3", "space_group": "Immm", "property": "magnetic moments under pressure", "method": {"name": "r²SCAN, from cells of slightly less and more volume with the shape and atoms relaxed, at 0 K", "program": "dft", "known_error": "In our tests of r²SCAN on three strongly magnetic metals, the net moment's fall with pressure was within 12% of the measured one in two of them, but three times too small in YFe₂, and in 29 crystals whose d ln m/d ln V was 1 or more, another meta-GGA found no magnetic order in half, and typically differed by a factor of two in the rest."}, "notes": ["The remaining notes are on the crystal's structure and ground state.", "r²SCAN puts the magnetic metals Cr, Fe and Co too low in energy beside many of their compounds, so one that has been made can seem unstable, most of all where that element is among its competing phases.", "r²SCAN can give a metal moments that are too large, or that the real one lacks, and can choose the wrong order."], "caution": "The crystal's structure or ground state is in some doubt; see the notes after the results.", "values": {"log_moment_slope_with_log_volume": 1.07, "hydrostatic_bulk_modulus_GPa": 81.4}, "structure": {"cell": {"a": 4.4, "b": 4.467, "c": 15.475}, "sites": [["Sc", "2a", 0, 0, 0], ["Sc", "4j", 0.5, 0, 0.348], ["Co", "4i", 0, 0, 0.244], ["In", "2c", 0.5, 0.5, 0], ["In", "4j", 0.5, 0, 0.1476]], "relaxed_in": "r²SCAN", "starting_structure": "a calculated one from the Alexandria database"}, "ground_state": {"method": "r²SCAN", "program": "dft", "energy_above_hull_meV_per_atom": 49, "magnetic_order": "antiferromagnetic", "kind_of_order_is_decided_in_this_method": false}, "notes_on_the_results": {"notes": ["With 2% less and more volume (steps of 0.02 in ln V), and the shape and atoms relaxed, in the same magnetic order, the pressure changes by +1.70 and −1.56 GPa, which is a bulk modulus of 81.4 GPa. Each 1% of volume changes a by 0.26%, b by 0.33% and c by 0.41%.", "The integral of the spin density's size, which is 0.51 μB per atom, changes by −2.20% when squeezed and by +2.09% when stretched, so d ln m/d ln V is 1.07.", "The remaining notes are on the crystal's structure and ground state.", "The crystal's relaxation moved far from the starting structure.", "The crystal's relaxation began in space group C2/m with 8 atoms in the primitive cell, and ended within 0.03 Å of the higher symmetry of space group Immm.", "The magnetic order is undecided, since the lowest states are too close to rank with confidence."]}, "run_times": {"this_property": ["r²SCAN relaxation in a fixed cell, 7 runs (16 atoms, 294 k-points, spin-polarised): from 66 s (1 step) to 6.2 min (3 steps) on 16 vCPUs (Intel Xeon), summing to 19 min."]}}